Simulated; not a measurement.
{"material": "Ag(001) on C(0001) (graphite structure)", "family": "metal films on covalent crystals", "design": {"metal": "Ag(001)", "substrate": "graphite(0001)"}, "interface": "Ag(001) on C(0001) (graphite structure)", "metal_structure": "fcc", "model": "A clean film on a clean face, at 0 K. It is strained to a common cell with at least six of its atoms to a layer, and never to a smaller one or a multiple of that, even where the two lattices match, so it usually meets the face at many different sites. The work of adhesion is the work to part them, or twice the metal's surface energy if that is less. The contact angle follows from it by the Young–Dupré equation.", "method": "r²SCAN+rVV10 with PAW at 450 eV, in the DFT code. The learned potential PET-MAD searched for the face's reconstruction and the film's placing, and DFT relaxed the lowest that it found, with the ceramic's lower half held and the film's outer layers rigid. There is no dipole correction. The ceramic's surface energy is for a slab 50 Å thick, with four times the layers of the one under the film and all its atoms free, by r²SCAN+rVV10, with its own PAW datasets and a smooth cutoff centred on 450 eV, with a dipole correction and 0.05 eV of smearing. A slab half as thick gives the same within 1%. Each material's crystal, the ceramic's surface energy, the metal's and an insulator's band edges were calculated once beforehand, and aren't among this design's timed runs. The crystals and edges are from the DFT code, and a surface energy whose method isn't given above is from the DFT code.", "check_against_measurements": {"summary": "This method failed its check. The work of adhesion was compared with published wetting, mostly read at second hand. Nearly all is of liquid drops, whose works were divided by 0.78, the median ratio of the liquids' measured tensions to the calculated surface energies. On 27 pairs, changes were 0.65 J/m² off, where 0.45 was allowed and predicting none gives 0.61, and the values were 0.7 J/m² too high on average, perhaps because the measured faces were oxidised. Changes of metal on one crystal were 0.44 off, against 0.70, and changes of crystal 0.92, against 0.36. The angle was not scored, and the height and the barrier are unchecked. Only six of the listed crystals were compared, and no film of Sb, Bi or a compound.", "properties": {}}, "caution": "Some of these results are doubtful; see the notes after them.", "work_of_adhesion_J_per_m2": 0.51, "work_to_part_J_per_m2": 0.51, "work_to_part_before_sides_relax_J_per_m2": 0.51, "work_to_part_by_PET_MAD_J_per_m2": -0.01, "given_back_as_sides_relax_J_per_m2": {"film": 0.0, "ceramic": 0.0}, "contact_angle_degrees": 128, "metal_surface_energy_J_per_m2": 1.29, "ceramic_surface_energy_mean_of_both_faces_J_per_m2": 0.22, "first_layer_above_highest_ceramic_atom_angstrom": 3.19, "first_layer_to_nearest_ceramic_atom": {"Ag–C": {"least_angstrom": 3.2, "mean_angstrom": 3.27, "film_atoms": 7, "film_atoms_near_the_least": 7, "near_means_within_angstrom": 0.35}}, "in_the_top_angstrom_of_a_cell_of_the_bare_face": "2 C", "area_angstrom2": 57.4, "film_principal_strains": [0.0434, -0.0533], "angle_as_laid_between_film_shortest_in_plane_bond_and_face_shortest_repeat_degrees": 5.8, "k_mesh": [4, 3, 1], "structure_relaxed_by_PET_MAD": {"cell_angstrom": [[-1.228, 6.379, 0.0], [-8.593, -2.126, 0.0], [0.0, 0.0, 31.235]], "elements": ["C", "C", "C", "C", "C", "C", "C", "C", "C", "C", "C", "C", "C", "C", "C", "C", "C", "C", "C", "C", "C", "C", "C", "C", "C", "C", "C", "C", "C", "C", "C", "C", "C", "C", "C", "C", "C", "C", "C", "C", "C", "C", "C", "C", "C", "C", "C", "C", "C", "C", "C", "C", "C", "C", "C", "C", "C", "C", "C", "C", "C", "C", "C", "C", "C", "C", "C", "C", "C", "C", "C", "C", "C", "C", "C", "C", "C", "C", "C", "C", "C", "C", "C", "C", "C", "C", "C", "C", "Ag", "Ag", "Ag", "Ag", "Ag", "Ag", "Ag", "Ag", "Ag", "Ag", "Ag", "Ag", "Ag", "Ag", "Ag", "Ag", "Ag", "Ag", "Ag", "Ag", "Ag", "Ag", "Ag", "Ag", "Ag", "Ag", "Ag", "Ag"], "positions_angstrom": [[-7.402, -0.017, 5.5], [-8.63, 2.109, 5.5], [-4.947, -0.017, 5.5], [-6.174, 2.109, 5.5], [-7.402, 4.235, 5.5], [-2.492, -0.017, 5.5], [-3.719, 2.109, 5.5], [-4.947, 4.235, 5.5], [-1.264, 6.362, 5.5], [-1.264, 2.109, 5.5], [-2.492, 4.235, 5.5], [-6.174, 0.692, 5.5], [-7.402, 2.818, 5.5], [-3.719, 0.692, 5.5], [-4.947, 2.818, 5.5], [-6.174, 4.944, 5.5], [-1.264, 0.692, 5.5], [-2.492, 2.818, 5.5], [-3.719, 4.944, 5.5], [-7.402, -1.434, 5.5], [-8.63, 0.692, 5.5], [-1.264, 4.944, 5.5], [-7.365, -0.0, 9.065], [-8.593, 2.126, 9.065], [-4.91, 0.0, 9.065], [-6.138, 2.126, 9.065], [-7.365, 4.252, 9.065], [-2.455, 0.0, 9.065], [-3.683, 2.126, 9.065], [-4.91, 4.252, 9.065], [0.0, 0.0, 9.065], [-1.228, 2.126, 9.065], [-2.455, 4.252, 9.065], [-7.365, 1.418, 9.065], [-8.593, 3.544, 9.065], [-4.91, 1.418, 9.065], [-6.138, 3.544, 9.065], [-6.138, -0.709, 9.065], [-2.455, 1.418, 9.065], [-3.683, 3.544, 9.065], [-3.683, -0.709, 9.065], [-8.593, -0.709, 9.065], [-1.228, 3.544, 9.065], [-2.455, 5.67, 9.065], [-7.356, -0.001, 12.837], [-8.584, 2.125, 12.837], [-4.901, -0.001, 12.84], [-6.129, 2.125, 12.838], [-7.356, 4.251, 12.838], [-2.446, -0.001, 12.839], [-3.674, 2.125, 12.838], [-4.901, 4.251, 12.839], [0.009, -0.001, 12.838], [-1.218, 2.125, 12.837], [-2.446, 4.251, 12.838], [-6.129, 0.708, 12.838], [-7.356, 2.834, 12.837], [-3.674, 0.708, 12.839], [-4.901, 2.834, 12.839], [-6.129, 4.96, 12.839], [-1.219, 0.708, 12.838], [-2.446, 2.834, 12.838], [-3.674, 4.96, 12.839], [-7.356, -1.419, 12.838], [-8.584, 0.708, 12.836], [-1.219, 4.96, 12.837], [-7.324, 0.02, 16.406], [-8.551, 2.147, 16.407], [-4.868, 0.02, 16.396], [-6.096, 2.146, 16.402], [-7.324, 4.273, 16.405], [-2.415, 0.019, 16.404], [-3.642, 2.146, 16.399], [-4.868, 4.273, 16.398], [-9.778, 4.272, 16.407], [-1.186, 2.145, 16.406], [-2.414, 4.27, 16.408], [-7.324, 1.438, 16.407], [-8.551, 3.564, 16.409], [-4.868, 1.439, 16.4], [-6.097, 3.564, 16.402], [-6.097, -0.689, 16.404], [-2.413, 1.436, 16.4], [-3.64, 3.563, 16.402], [-3.64, -0.688, 16.402], [-8.552, -0.689, 16.408], [-1.186, 3.563, 16.404], [-2.414, 5.689, 16.401], [-12.608, 6.111, 19.549], [-10.858, 3.682, 19.558], [-10.324, 7.618, 19.557], [-14.888, 4.593, 19.556], [-13.137, 2.161, 19.554], [-17.162, 3.064, 19.556], [-16.647, 7.022, 19.556], [-12.344, 8.082, 21.591], [-10.588, 5.651, 21.594], [-8.837, 3.221, 21.593], [-14.624, 6.565, 21.592], [-12.87, 4.136, 21.593], [-16.901, 5.044, 21.592], [-15.149, 2.616, 21.595], [-12.604, 6.107, 23.698], [-10.851, 3.677, 23.698], [-10.325, 7.626, 23.698], [-14.884, 4.588, 23.698], [-13.131, 2.159, 23.698], [-17.164, 3.07, 23.698], [-16.638, 7.018, 23.698], [-12.341, 8.082, 25.736], [-10.588, 5.652, 25.736], [-8.834, 3.222, 25.736], [-14.621, 6.563, 25.736], [-12.868, 4.133, 25.736], [-16.901, 5.044, 25.736], [-15.147, 2.614, 25.736]]}, "structure_relaxed_by_DFT": {"cell_angstrom": [[-1.228, 6.379, 0.0], [-8.593, -2.126, 0.0], [0.0, 0.0, 31.235]], "elements": ["C", "C", "C", "C", "C", "C", "C", "C", "C", "C", "C", "C", "C", "C", "C", "C", "C", "C", "C", "C", "C", "C", "C", "C", "C", "C", "C", "C", "C", "C", "C", "C", "C", "C", "C", "C", "C", "C", "C", "C", "C", "C", "C", "C", "C", "C", "C", "C", "C", "C", "C", "C", "C", "C", "C", "C", "C", "C", "C", "C", "C", "C", "C", "C", "C", "C", "C", "C", "C", "C", "C", "C", "C", "C", "C", "C", "C", "C", "C", "C", "C", "C", "C", "C", "C", "C", "C", "C", "Ag", "Ag", "Ag", "Ag", "Ag", "Ag", "Ag", "Ag", "Ag", "Ag", "Ag", "Ag", "Ag", "Ag", "Ag", "Ag", "Ag", "Ag", "Ag", "Ag", "Ag", "Ag", "Ag", "Ag", "Ag", "Ag", "Ag", "Ag"], "positions_angstrom": [[-7.402, -0.017, 5.5], [-8.63, 2.109, 5.5], [-4.947, -0.017, 5.5], [-6.174, 2.109, 5.5], [-7.402, 4.235, 5.5], [-2.492, -0.017, 5.5], [-3.719, 2.109, 5.5], [-4.947, 4.235, 5.5], [-1.264, 6.362, 5.5], [-1.264, 2.109, 5.5], [-2.492, 4.235, 5.5], [-6.174, 0.692, 5.5], [-7.402, 2.818, 5.5], [-3.719, 0.692, 5.5], [-4.947, 2.818, 5.5], [-6.174, 4.944, 5.5], [-1.264, 0.692, 5.5], [-2.492, 2.818, 5.5], [-3.719, 4.944, 5.5], [-7.402, -1.434, 5.5], [-8.63, 0.692, 5.5], [-1.264, 4.944, 5.5], [-7.365, 0.0, 9.065], [-8.593, 2.126, 9.065], [-4.91, 0.0, 9.065], [-6.138, 2.126, 9.065], [-7.365, 4.252, 9.065], [-2.455, 0.0, 9.065], [-3.683, 2.126, 9.065], [-4.91, 4.252, 9.065], [0.0, 0.0, 9.065], [-1.228, 2.126, 9.065], [-2.455, 4.252, 9.065], [-7.365, 1.418, 9.065], [-8.593, 3.544, 9.065], [-4.91, 1.418, 9.065], [-6.138, 3.544, 9.065], [-6.138, -0.709, 9.065], [-2.455, 1.418, 9.065], [-3.683, 3.544, 9.065], [-3.683, -0.709, 9.065], [-8.593, -0.709, 9.065], [-1.228, 3.544, 9.065], [-2.455, 5.67, 9.065], [-7.305, 0.015, 12.489], [-8.533, 2.141, 12.489], [-4.85, 0.015, 12.491], [-6.078, 2.141, 12.49], [-7.305, 4.267, 12.49], [-2.395, 0.015, 12.491], [-3.623, 2.141, 12.492], [-4.85, 4.267, 12.492], [0.06, 0.015, 12.489], [-1.168, 2.141, 12.49], [-2.395, 4.267, 12.49], [-6.078, 0.723, 12.49], [-7.306, 2.849, 12.489], [-3.623, 0.723, 12.492], [-4.851, 2.849, 12.492], [-6.078, 4.976, 12.491], [-1.168, 0.723, 12.49], [-2.396, 2.849, 12.491], [-3.623, 4.976, 12.491], [-7.306, -1.403, 12.489], [-8.534, 0.723, 12.489], [-1.168, 4.976, 12.489], [-7.383, -0.005, 15.888], [-8.61, 2.121, 15.889], [-4.927, -0.005, 15.912], [-6.155, 2.12, 15.902], [-7.383, 4.247, 15.892], [-2.473, -0.006, 15.907], [-3.7, 2.121, 15.912], [-4.927, 4.247, 15.915], [-9.837, 4.247, 15.894], [-1.244, 2.12, 15.898], [-2.472, 4.246, 15.902], [-7.383, 1.412, 15.89], [-8.61, 3.538, 15.886], [-4.928, 1.413, 15.911], [-6.156, 3.538, 15.906], [-6.156, -0.714, 15.898], [-2.472, 1.411, 15.91], [-3.699, 3.538, 15.911], [-3.7, -0.714, 15.911], [-8.61, -0.714, 15.889], [-1.245, 3.538, 15.898], [-2.473, 5.664, 15.906], [-12.607, 6.106, 19.099], [-10.854, 3.678, 19.096], [-10.33, 7.63, 19.103], [-14.887, 4.584, 19.099], [-13.133, 2.156, 19.098], [-17.17, 3.072, 19.11], [-16.639, 7.014, 19.109], [-12.346, 8.083, 21.124], [-10.593, 5.653, 21.126], [-8.839, 3.223, 21.127], [-14.622, 6.56, 21.125], [-12.87, 4.131, 21.123], [-16.904, 5.044, 21.129], [-15.149, 2.613, 21.127], [-12.607, 6.107, 23.191], [-10.854, 3.677, 23.191], [-10.328, 7.626, 23.191], [-14.887, 4.588, 23.191], [-13.133, 2.159, 23.191], [-17.167, 3.07, 23.191], [-16.641, 7.018, 23.191], [-12.344, 8.082, 25.229], [-10.591, 5.652, 25.229], [-8.837, 3.222, 25.229], [-14.624, 6.563, 25.229], [-12.87, 4.133, 25.229], [-16.904, 5.044, 25.229], [-15.15, 2.614, 25.229]]}, "notes_on_the_results": {"warnings": ["The ceramic itself would cleave for less than the work of adhesion, at 0.43 J/m².", "The film lies on a thinner slab than the surface energy is for, and wasn't tried on a thicker one.", "PET-MAD has no long-range dispersion, and widens the gaps between this crystal's layers. The lowest is held 6% too wide. DFT may have stopped before the upper ones closed, so a rise of the whole top layer isn't the film's doing, and the work to part may be a little low.", "The film lies far from the ceramic, and its relaxation tested each atom's force but not the net pull on the film. So it may lie a little high, which would make the work to part a little low."]}, "run_times": ["search of a film's placings with PET-MAD (116 atoms): 125 s on 16 vCPUs (AMD EPYC).", "r²SCAN+rVV10 relaxation of a slab, 5 runs (28 to 116 atoms): 34 to 359 s each on 16 vCPUs (AMD EPYC, Intel Xeon)."]}